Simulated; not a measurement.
{"formula": "RbTl4F12", "space_group": "Im-3m", "property": "orbital make-up of the electronic states", "method": {"name": "r²SCAN, with Löwdin's projections of the states", "program": "our DFT code", "known_error": "In our tests on 61 crystals, our DFT code and VASP agreed within 0.05 eV on a centre and 1 point on a share nine times in ten, but another choice of orbitals often changes a share by 10 to 60% of itself, and typically moves a centre by 0.1 eV, or by 0.3 for an early metal's d and 0.7 for a metal's p."}, "notes": ["Our DFT code projects the states on free atoms' orbitals, made orthogonal by Löwdin's method, and our own script averages over energy, so counts and shares are approximate.", "A shell's centre is the mean energy of the middle 80% of its filled states, over all its element's atoms, and its marks are the means around their 10% and 90% points. Its count includes its share of the bonds, so a formally empty shell has one too.", "What a shell has below the lowest energy that is counted, as in the 2s bands of N, O and F, is left out, so its count can be short.", "Energies are from the Fermi level, and states are counted down to −12 eV, or −17 for Rb 4p and Tl 6s. A shell may have gaps between its marks, so its centre is a mean and needn't be a level. Weight in a distant band can pull a mark far out, and the centre too.", "Densities of states are of both spins, and are converged to about 5%, except beside narrow peaks and in dips. Those at the Fermi level are averaged over about 0.1 eV, so beside a steep edge they take in its tail.", "The empty d shell of Rb isn't projected on, though those of Ca, Sr and Ba are. So the other atoms' figures take in part of that weight, and can read up to about a fifth higher than they would beside one of those three.", "The rest of the states lies in shells that aren't named, such as most elements' outer s, or in no orbital, as between the atoms. Most metals' empty p shells aren't projected on, so their neighbours' counts and shares take in part of that weight.", "These states are calculated without spin–orbit coupling, which would split Rb 4p and Tl 6p."], "caution": "The crystal's structure or ground state is in some doubt; see the notes after the results.", "values": {"filled_shells": {"Rb 4p": {"electrons_per_atom": 6.0, "centre_eV": -9.71, "lower_mark_eV": -9.8, "upper_mark_eV": -9.5}, "Tl 6s": {"electrons_per_atom": 0.8, "centre_eV": -6.37, "lower_mark_eV": -8.7, "upper_mark_eV": -0.6}, "Tl 6p": {"electrons_per_atom": 0.5, "centre_eV": -5.31, "lower_mark_eV": -7.5, "upper_mark_eV": -4.2}, "F 2p": {"electrons_per_atom": 5.6, "centre_eV": -4.44, "lower_mark_eV": -6.9, "upper_mark_eV": -3.8}}, "states_at_the_fermi_level_per_eV_per_atom": 0.066, "mean_states_per_eV_per_atom_in_ranges_from_the_fermi_level": {"−1.5 to 0 eV": 0.037, "−0.3 to 0 eV": 0.059, "0 to 0.3 eV": 0.083, "0 to 1.5 eV": 0.13}, "shares_at_the_fermi_level_percent": {"Tl 6s": 60, "F 2p": 23, "Tl 6p": 6, "the rest": 10}, "states_at_the_fermi_level_per_eV_per_atom_of_its_element": {"Tl 6s": 0.17, "Tl 6p": 0.018, "F 2p": 0.021}}, "structure": {"cell": {"a": 8.799}, "sites": [["Rb", "2a", 0, 0, 0], ["Tl", "8c", 0.25, 0.25, 0.25], ["F", "24h", 0, 0.2397, 0.2397]], "relaxed_in": "r²SCAN", "starting_structure": "a calculated one from the Alexandria database"}, "ground_state": {"method": "r²SCAN", "program": "our DFT code", "energy_above_hull_meV_per_atom": 67, "magnetic_order": "none"}, "notes_on_the_results": {"notes": ["Within 1.5 eV of the Fermi level the density of states, per eV and atom and averaged over about 0.1 eV, is highest (0.19) at +1.10 eV. Within 1.5 eV of the Fermi level it is lowest (0.014) at the lower end of that range.", "The remaining notes are on the crystal's structure and ground state.", "The crystal's relaxation began in space group Im-3 with 17 atoms in the primitive cell, and ended within 0.03 Å of the higher symmetry of space group Im-3m.", "The ground state's Fermi level lies about 1.8 eV above a gap of about 1.3 eV, with 1 electron between them for every 17 atoms.", "In our runs, under 1% of the halogen-rich crystals that began from a measured structure were metals without moments. So the real crystal may distort, split its valences or take moments, and have a gap, though HSE06 seldom opened one in such a metal's own structure."]}, "run_times": {"this_property": ["Our DFT code, r²SCAN single point with density of states (17 atoms, 6×6×6 k-mesh, 11×11×11 k-mesh for the density of states): 25 s on 16 vCPUs (Intel Xeon)."]}}